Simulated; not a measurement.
{"formula": "Sb2S3", "space_group": "C2/m", "property": "point defect", "of": {"defect": "N on S's site", "site": ["S", "4i", 0.1509, 0, 0.1715]}, "method": {"name": "HSE06 supercell at one k-point, with the atoms held where r²SCAN+rVV10 left them after a search in PBEsol, and corrected for its size", "program": "VASP 6.6.1, with our DFT code for the band gap and the permittivities, and pydefect 0.10.1 for the correction", "known_error": "Only two deep acceptors' levels were checked, which were 0.06 and 0.13 eV deeper than measured."}, "notes": ["Only the nearest neighbours are listed, so longer bonds may be left out.", "The remaining notes are on the crystal's structure and ground state.", "The gap in r²SCAN+rVV10 is typically 20 to 30% too narrow, by our tests."], "caution": "Some of these results are doubtful; see the notes after them.", "values": {"host_band_gap_eV": 1.76, "stable_charges": null, "transition_levels": [{"charges": "+1/-1", "above_valence_band_eV": null, "below_conduction_band_eV": null}]}, "structure": {"cell": {"a": 14.374, "b": 3.793, "c": 9.482, "beta": 97.82}, "sites": [["Sb", "4i", 0.0068, 0, 0.2928], ["Sb", "4i", 0.2461, 0, 0.6832], ["S", "4i", 0.1509, 0, 0.1715], ["S", "4i", 0.3533, 0, 0.5034], ["S", "4i", 0.4301, 0, 0.1468]], "relaxed_in": "r²SCAN+rVV10", "starting_structure": "a guess, made by putting other elements into another crystal's structure, and relaxing or resizing it with learned potentials"}, "ground_state": {"method": "r²SCAN+rVV10", "program": "our DFT code", "energy_above_hull_meV_per_atom": 41, "magnetic_order": "none"}, "notes_on_the_results": {"notes": ["Charges from +1 to −1 were calculated, in a supercell of 50 atoms whose images lie 9.5 Å apart. There, at one mean-value k-point, away from Γ, VASP relaxed twelve defect structures with PBEsol, and then, with r²SCAN+rVV10, the best at each charge that the defect held. A relaxation stops, often at its first step in the second functional, once it is predicted to gain under 4 meV more in the first or 8 meV in the second, and that gain is counted. One that runs out of steps may have up to 50 meV left. The size correction (after Kumagai and Oba) uses a static permittivity of 7 to 92 by axis. Of three sites it is on the one that is lowest at a charge of −1, by 0.12 and 0.76 eV in PBEsol. Its other charges were started only there, and on another site its levels may differ.", "VASP then ran HSE06 on two of the defect's structures and on the perfect cell, with the atoms held. Those are the states that were stable in r²SCAN or might become so, and the hybrid hasn't tested any other charge. The valence-band top is the perfect cell's highest level, moved by r²SCAN's step from its k-point to the true top, and the gap of 1.8 eV is HSE06's by our DFT code. These values leave out spin–orbit coupling, which narrows the ground state's gap by 0.04 eV.", "As the Fermi level rises through the gap, the defect's charge seems to go from +1 to −1. (+1/−1) isn't settled: at a charge of 0, the search for a trapped hole found only one that has at most a quarter of its orbital on any one atom, and whose depth this method can't give. Such a carrier can still be a small polaron that one atom shares with its neighbours. By r²SCAN or r²SCAN+rVV10, with the self-interaction taken out, most that we examined had over two thirds of their orbital on seven atoms. Whatever that state's energy, the charges +1 and −1 cross 0.27 eV above the valence-band top and 1.50 eV below the conduction-band bottom, so the acceptor level is at least that deep. The charge of +1 may not be stable at all, since the state at a charge of 0 may lie lower.", "Counting from the valence-band top, the study from r²SCAN+rVV10's energies, in the same gap, has (+1/−1) unsettled at 0.15 eV.", "At a charge of −1, it has 3 Sb at 2.11 Å, where S had 3 Sb at 2.50 to 2.67 Å, and lies 0.5 Å off the site. At a charge of +1, it has 1 S at 1.79 Å and 3 Sb at 2.22 to 2.37 Å, where S had 3 Sb at 2.50 to 2.67 Å, and lies 1.3 Å off the site.", "The remaining notes are on the crystal's structure and ground state.", "Started from a learned potential's guess instead, DFT relaxes the crystal into another form, with space group C2/m and 24.91 Å³ per atom, which is 13 meV per atom lower.", "The crystal lies 41 meV per atom above another structure of this formula, one from the Materials Project in space group Pnma."]}, "run_times": {"this_property": ["Our DFT code, r²SCAN single point, 2 runs (10 atoms): 8 s (40 k-points) and 14 s (144 k-points) on 4 vCPUs (AMD EPYC).", "Our DFT code, r²SCAN single point with band energies (10 atoms, 40 k-points, bands at 98 k-points): 8 s on 16 vCPUs (AMD EPYC).", "Our DFT code, r²SCAN single point with band energies, 4 runs (10 atoms): from 8 s (40 k-points, bands at 10 k-points) to 21 s (80 k-points, bands at 4 k-points) on 4 vCPUs (AMD EPYC), summing to 55 s.", "Our DFT code, HSE06 single point with band energies (10 atoms, 60 k-points, bands at 6 k-points): 2.8 min on 16 vCPUs (AMD EPYC).", "Our DFT code, r²SCAN DFPT Γ-point phonons, permittivity and Born charges with their ground state (10 atoms, 108 k-points, further k-points of its own for the field's response): 50 s on 16 vCPUs (AMD EPYC).", "Our DFT code, r²SCAN DFPT Γ-point phonons with their ground state (10 atoms, 432 k-points): 79 s on 16 vCPUs (AMD EPYC).", "pydefect, finite-size charge corrections, 17 runs: 3 to 4 s each on 4 vCPUs (AMD EPYC), summing to 59 s.", "Its runs, timed or not, include those on the perfect crystal, and the semilocal search for the defect's structures."]}}